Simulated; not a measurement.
{"material": "monolayer PtSe₂ on Ta(110)", "family": "contacts to monolayer semiconductors", "design": {"channel": "PtSe2", "contact": "Ta", "face": null}, "system": "monolayer PtSe₂ on Ta(110)", "channel": "PtSe₂", "contact": "Ta", "contact_structure": "bcc", "contact_face": "(110)", "method": "One unstrained sheet on a slab of the contact, relaxed in r²SCAN+rVV10 by our DFT code, with 0.1 eV of Gaussian smearing, from a structure that the learned potential PET-MAD had chosen and relaxed. The free sheet's HSE06 band edges, with spin–orbit shifts from r²SCAN in VASP, are placed by the electrostatic potential at the sheet's innermost atoms. The values are the cells' weighted mean.", "check_against_measurements": {"summary": "Against published spectra of 18 monolayers on clean conductors (such as those of Bruix et al.), hole barriers were 0.20 eV off (root mean square, and 0.64 at worst), and the change from one channel to another 0.13 eV off, while three monolayer transistors' electron barriers (Xing et al. and Liu et al.) were 0.16 to 0.63 eV under the calculated ones. The change from one contact to another is much less sure: in those spectra it was 0.23 eV off, no better than predicting no change (0.20), and in devices, mostly of thicker flakes that were calculated as one sheet, it was 0.34 eV off against 0.42, a gain that rests on one laboratory's series, with only 5 of 14 large calculated changes measured at half their size or more. One more measured contact gave no result, as its relaxation didn't settle. A later comparison, with one spectrum each of MoSSe, WSSe, PtTe₂, phosphorene, arsenene and PbI₂ (such as that of Sakano et al.), was worse: their hole barriers were 0.38 eV off (0.73 for phosphorene), and a change of channel 0.41 eV, against 0.73 for predicting none. Beyond those, only the dichalcogenides of Mo and W, PtSe₂, InSe and GaSe were compared. The other properties, the metallic compounds and most of the other contacts weren't.", "properties": {"electron barrier": {"bar": "missed, with an error of 0.23 eV in a change of contact in spectra, against 0.20 for predicting no change, though it met the bar in devices and, over all the spectra, for a change of channel", "least_change_taken_as_resolved": "0.45 eV"}, "hole barrier": {"bar": "missed, with an error of 0.23 eV in a change of contact in spectra, against 0.20 for predicting no change, though it met the bar in devices and, over all the spectra, for a change of channel", "least_change_taken_as_resolved": "0.45 eV"}}, "failed": {"a barrier's change between two contacts, against spectra": "an error in a change of 0.23 eV, against a bar of 0.40 and 0.20 for predicting no change, though it beat that against devices"}}, "limits": "This is an ideal, clean and static contact to an undoped sheet, unlike a metal that is evaporated straight onto one. The free sheet's edges are moved rigidly, which leaves out the contact's screening of the gap and the mixing of their states. Barriers read from transistors can be far lower. Only pure Fe, Co and Ni have spin, and no charge density wave is looked for, though a contact's free top layer can relax into one. The sheet can shift one thin slab's work function by up to about 0.3 eV.", "caution": "Some of these results are doubtful; see the notes after them.", "definitions": "The electron barrier is the sheet's conduction edge less the Fermi level, and the hole barrier the Fermi level less its valence edge. The spacing is between the two facing planes of atoms. The work of separation parts the two without letting either relax.", "free_sheet": {"structure": "1T", "lattice_A": [3.684, 3.684], "ionisation_energy_eV": 5.874, "electron_affinity_eV": 4.133}, "values": {"electron_barrier_eV": 2.024, "hole_barrier_eV": -0.283, "work_function_of_slab_underside_eV": 4.923, "vacuum_level_change_on_adding_sheet_eV": 0.43, "rigid_work_of_separation_J_per_m2": 5.423, "spacing_between_outer_planes_A": 1.93}, "cells": [{"contact_thickness": "4 planes", "contact_strains": [0.0402, -0.0191], "area_A2": 70.54, "weight": 0.5, "values": {"electron_barrier_eV": 2.174, "hole_barrier_eV": -0.433, "work_function_of_slab_underside_eV": 4.917, "vacuum_level_change_on_adding_sheet_eV": 0.512, "rigid_work_of_separation_J_per_m2": 5.721, "spacing_between_outer_planes_A": 1.919}, "largest_force_eV_per_A": 0.013, "structure_from_learned_potential": {"cell_A": [[-7.369, 0.0, 0.0], [1.842, -9.572, 0.0], [0.0, 0.0, 26.049]], "symbols": ["Pt", "Se", "Se", "Pt", "Se", "Se", "Pt", "Se", "Se", "Pt", "Se", "Se", "Pt", "Se", "Se", "Pt", "Se", "Se", "Ta", "Ta", "Ta", "Ta", "Ta", "Ta", "Ta", "Ta", "Ta", "Ta", "Ta", "Ta", "Ta", "Ta", "Ta", "Ta", "Ta", "Ta", "Ta", "Ta", "Ta", "Ta", "Ta", "Ta", "Ta", "Ta", "Ta", "Ta", "Ta", "Ta", "Ta", "Ta", "Ta", "Ta", "Ta", "Ta"], "positions_A": [[-7.803, -9.666, 17.648], [-7.797, -7.532, 18.904], [-6.198, -8.6, 15.99], [-9.592, -6.528, 17.541], [-9.553, -4.407, 18.894], [-7.772, -5.322, 16.127], [-4.128, -9.742, 17.501], [-4.175, -7.585, 18.754], [-2.38, -8.731, 15.928], [-5.939, -6.503, 17.391], [-5.804, -4.472, 18.844], [-3.984, -5.749, 15.817], [-7.695, -3.281, 17.602], [-7.699, -1.17, 18.918], [-5.703, -2.319, 16.136], [-3.98, -3.337, 17.633], [-4.118, -0.966, 19.049], [-2.21, -2.212, 16.35], [0.04, -0.044, 13.791], [-4.691, -1.055, 13.934], [-2.045, -2.122, 13.828], [0.6, -3.197, 13.916], [-4.123, -4.173, 13.852], [-1.466, -5.316, 13.814], [1.206, -6.382, 14.033], [-3.453, -7.442, 13.873], [-0.75, -8.531, 13.851], [-5.834, -7.977, 11.59], [-3.173, -9.041, 11.59], [-2.354, -0.532, 11.59], [0.307, -1.595, 11.59], [-4.401, -2.659, 11.59], [-1.74, -3.723, 11.59], [0.921, -4.786, 11.59], [-3.787, -5.85, 11.59], [-1.126, -6.913, 11.59], [-6.141, -6.382, 9.208], [-3.48, -7.445, 9.208], [-0.819, -8.509, 9.208], [-7.369, 0.0, 9.208], [-4.708, -1.064, 9.208], [-2.047, -2.127, 9.208], [0.614, -3.191, 9.208], [-4.094, -4.254, 9.208], [-1.433, -5.318, 9.208], [-6.448, -4.786, 7.0], [-3.787, -5.85, 7.0], [-1.126, -6.913, 7.0], [-5.834, -7.977, 7.0], [-3.173, -9.041, 7.0], [-2.354, -0.532, 7.0], [-7.062, -1.595, 7.0], [-4.401, -2.659, 7.0], [-1.74, -3.723, 7.0]]}, "structure_after_dft": {"cell_A": [[-7.369, 0.0, 0.0], [1.842, -9.572, 0.0], [0.0, 0.0, 26.049]], "symbols": ["Pt", "Se", "Se", "Pt", "Se", "Se", "Pt", "Se", "Se", "Pt", "Se", "Se", "Pt", "Se", "Se", "Pt", "Se", "Se", "Ta", "Ta", "Ta", "Ta", "Ta", "Ta", "Ta", "Ta", "Ta", "Ta", "Ta", "Ta", "Ta", "Ta", "Ta", "Ta", "Ta", "Ta", "Ta", "Ta", "Ta", "Ta", "Ta", "Ta", "Ta", "Ta", "Ta", "Ta", "Ta", "Ta", "Ta", "Ta", "Ta", "Ta", "Ta", "Ta"], "positions_A": [[-6.063, -8.93, 18.572], [-7.448, -7.018, 19.316], [-5.837, -8.008, 15.61], [-9.554, -5.854, 18.746], [-8.01, -3.897, 18.958], [-7.174, -5.04, 15.749], [-2.703, -8.824, 18.266], [-4.235, -7.227, 19.401], [-2.257, -8.903, 15.698], [-5.77, -5.337, 18.67], [-3.792, -4.034, 19.115], [-3.235, -5.688, 15.695], [-6.493, -3.071, 17.186], [-6.156, -1.064, 18.731], [-4.41, -2.621, 15.747], [-2.458, -2.744, 17.511], [-2.566, -0.618, 18.786], [-0.731, -1.646, 15.773], [0.05, -0.094, 13.756], [-4.682, -0.993, 13.802], [-2.124, -2.199, 13.708], [0.584, -3.178, 13.883], [-4.103, -4.264, 13.775], [-1.456, -5.331, 13.794], [1.272, -6.294, 13.761], [-3.45, -7.482, 13.839], [-0.652, -8.416, 13.814], [-5.834, -7.977, 11.477], [-3.173, -9.041, 11.477], [-2.354, -0.532, 11.477], [0.307, -1.595, 11.477], [-4.401, -2.659, 11.477], [-1.74, -3.723, 11.477], [0.921, -4.786, 11.477], [-3.787, -5.85, 11.477], [-1.126, -6.913, 11.477], [-6.141, -6.382, 9.177], [-3.48, -7.445, 9.177], [-0.819, -8.509, 9.177], [-7.369, 0.0, 9.177], [-4.708, -1.064, 9.177], [-2.047, -2.127, 9.177], [0.614, -3.191, 9.177], [-4.094, -4.254, 9.177], [-1.433, -5.318, 9.177], [-6.448, -4.786, 6.963], [-3.787, -5.85, 6.963], [-1.126, -6.913, 6.963], [-5.834, -7.977, 6.963], [-3.173, -9.041, 6.963], [-2.354, -0.532, 6.963], [-7.062, -1.595, 6.963], [-4.401, -2.659, 6.963], [-1.74, -3.723, 6.963]]}}, {"contact_thickness": "5 planes", "contact_strains": [0.0402, -0.0191], "area_A2": 70.54, "weight": 0.5, "values": {"electron_barrier_eV": 1.874, "hole_barrier_eV": -0.132, "work_function_of_slab_underside_eV": 4.929, "vacuum_level_change_on_adding_sheet_eV": 0.347, "rigid_work_of_separation_J_per_m2": 5.124, "spacing_between_outer_planes_A": 1.941}, "largest_force_eV_per_A": 0.027, "structure_from_learned_potential": {"cell_A": [[-7.369, 0.0, 0.0], [1.842, -9.572, 0.0], [0.0, 0.0, 28.376]], "symbols": ["Pt", "Se", "Se", "Pt", "Se", "Se", "Pt", "Se", "Se", "Pt", "Se", "Se", "Pt", "Se", "Se", "Pt", "Se", "Se", "Ta", "Ta", "Ta", "Ta", "Ta", "Ta", "Ta", "Ta", "Ta", "Ta", "Ta", "Ta", "Ta", "Ta", "Ta", "Ta", "Ta", "Ta", "Ta", "Ta", "Ta", "Ta", "Ta", "Ta", "Ta", "Ta", "Ta", "Ta", "Ta", "Ta", "Ta", "Ta", "Ta", "Ta", "Ta", "Ta", "Ta", "Ta", "Ta", "Ta", "Ta", "Ta", "Ta", "Ta", "Ta"], "positions_A": [[-7.807, -9.666, 19.973], [-7.8, -7.533, 21.231], [-6.199, -8.602, 18.319], [-9.595, -6.529, 19.868], [-9.557, -4.409, 21.22], [-7.774, -5.323, 18.454], [-4.132, -9.742, 19.829], [-4.178, -7.585, 21.083], [-2.38, -8.734, 18.257], [-5.941, -6.504, 19.719], [-5.809, -4.473, 21.171], [-3.987, -5.752, 18.146], [-7.699, -3.282, 19.93], [-7.706, -1.169, 21.245], [-5.708, -2.319, 18.465], [-3.985, -3.337, 19.959], [-4.122, -0.968, 21.376], [-2.214, -2.215, 18.677], [0.041, -0.043, 16.119], [-4.692, -1.056, 16.261], [-2.046, -2.123, 16.154], [0.598, -3.199, 16.241], [-4.124, -4.175, 16.181], [-1.469, -5.318, 16.139], [1.206, -6.382, 16.358], [-3.455, -7.443, 16.201], [-0.75, -8.532, 16.176], [-5.834, -7.977, 13.921], [-3.173, -9.041, 13.921], [-2.354, -0.532, 13.921], [0.307, -1.595, 13.921], [-4.401, -2.659, 13.921], [-1.74, -3.723, 13.921], [0.921, -4.786, 13.921], [-3.787, -5.85, 13.921], [-1.126, -6.913, 13.921], [-6.141, -6.382, 11.572], [-3.48, -7.445, 11.572], [-0.819, -8.509, 11.572], [-7.369, 0.0, 11.572], [-4.708, -1.064, 11.572], [-2.047, -2.127, 11.572], [0.614, -3.191, 11.572], [-4.094, -4.254, 11.572], [-1.433, -5.318, 11.572], [-6.448, -4.786, 9.2], [-3.787, -5.85, 9.2], [-1.126, -6.913, 9.2], [-5.834, -7.977, 9.2], [-3.173, -9.041, 9.2], [-2.354, -0.532, 9.2], [-7.062, -1.595, 9.2], [-4.401, -2.659, 9.2], [-1.74, -3.723, 9.2], [-6.755, -3.191, 7.0], [-4.094, -4.254, 7.0], [-1.433, -5.318, 7.0], [-6.141, -6.382, 7.0], [-3.48, -7.445, 7.0], [-0.819, -8.509, 7.0], [-7.369, 0.0, 7.0], [-4.708, -1.064, 7.0], [-2.047, -2.127, 7.0]]}, "structure_after_dft": {"cell_A": [[-7.369, 0.0, 0.0], [1.842, -9.572, 0.0], [0.0, 0.0, 28.376]], "symbols": ["Pt", "Se", "Se", "Pt", "Se", "Se", "Pt", "Se", "Se", "Pt", "Se", "Se", "Pt", "Se", "Se", "Pt", "Se", "Se", "Ta", "Ta", "Ta", "Ta", "Ta", "Ta", "Ta", "Ta", "Ta", "Ta", "Ta", "Ta", "Ta", "Ta", "Ta", "Ta", "Ta", "Ta", "Ta", "Ta", "Ta", "Ta", "Ta", "Ta", "Ta", "Ta", "Ta", "Ta", "Ta", "Ta", "Ta", "Ta", "Ta", "Ta", "Ta", "Ta", "Ta", "Ta", "Ta", "Ta", "Ta", "Ta", "Ta", "Ta", "Ta"], "positions_A": [[-6.904, -9.405, 20.132], [-6.952, -7.251, 21.329], [-6.054, -8.144, 18.055], [-8.906, -5.81, 21.049], [-7.885, -3.721, 21.626], [-7.229, -5.016, 18.264], [-2.328, -9.411, 20.378], [-3.365, -7.298, 21.163], [-2.397, -8.924, 17.963], [-5.226, -6.324, 19.776], [-4.976, -4.274, 21.145], [-3.436, -5.718, 18.006], [-6.538, -2.96, 19.664], [-6.366, -0.823, 20.941], [-4.538, -2.634, 17.984], [-2.793, -3.45, 21.098], [-2.708, -1.096, 21.749], [-0.878, -1.687, 18.236], [0.02, -0.127, 16.14], [-4.689, -0.996, 16.075], [-2.12, -2.216, 16.088], [0.598, -3.178, 16.286], [-4.109, -4.252, 16.052], [-1.432, -5.314, 16.193], [1.25, -6.295, 16.207], [-3.455, -7.472, 16.123], [-0.69, -8.41, 16.132], [-5.834, -7.977, 13.817], [-3.173, -9.041, 13.817], [-2.354, -0.532, 13.817], [0.307, -1.595, 13.817], [-4.401, -2.659, 13.817], [-1.74, -3.723, 13.817], [0.921, -4.786, 13.817], [-3.787, -5.85, 13.817], [-1.126, -6.913, 13.817], [-6.141, -6.382, 11.532], [-3.48, -7.445, 11.532], [-0.819, -8.509, 11.532], [-7.369, 0.0, 11.532], [-4.708, -1.064, 11.532], [-2.047, -2.127, 11.532], [0.614, -3.191, 11.532], [-4.094, -4.254, 11.532], [-1.433, -5.318, 11.532], [-6.448, -4.786, 9.214], [-3.787, -5.85, 9.214], [-1.126, -6.913, 9.214], [-5.834, -7.977, 9.214], [-3.173, -9.041, 9.214], [-2.354, -0.532, 9.214], [-7.062, -1.595, 9.214], [-4.401, -2.659, 9.214], [-1.74, -3.723, 9.214], [-6.755, -3.191, 7.004], [-4.094, -4.254, 7.004], [-1.433, -5.318, 7.004], [-6.141, -6.382, 7.004], [-3.48, -7.445, 7.004], [-0.819, -8.509, 7.004], [-7.369, 0.0, 7.004], [-4.708, -1.064, 7.004], [-2.047, -2.127, 7.004]]}}], "notes_on_the_results": {"notes": ["in the slab's own method the sheet's valence edge lies at +0.21 eV from the Fermi level, so with 0.1 eV of smearing holes enter that band and hold the Fermi level there; the hole barrier uses HSE06's edge with its spin–orbit shift, which lies at +0.08 eV from that one", "a bond in the sheet has changed by over 10%, so the barriers only say where the free sheet's edges would lie"]}, "run_times": ["starting structure from the learned potential PET-MAD, 2 runs (54 to 63 atoms): 40 to 64 s each on 16 vCPUs (AMD EPYC).", "r²SCAN+rVV10 relaxation in our DFT code, 5 runs (54 to 63 atoms): 273 to 2,044 s each on 16 vCPUs (AMD EPYC, Intel Xeon).", "r²SCAN+rVV10 single point in our DFT code, 2 runs (54 to 63 atoms): 178 to 250 s each on 16 vCPUs (AMD EPYC, Intel Xeon).", "r²SCAN+rVV10 single points on the whole and its two parts in our DFT code, 2 runs (54 to 63 atoms): 147 to 215 s each on 16 vCPUs (AMD EPYC)."]}